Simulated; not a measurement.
{"formula": "BaY6Si3B6O24F2", "space_group": "P3m1", "property": "electric field gradients and quadrupole couplings", "method": {"name": "r²SCAN", "program": "dft", "known_error": "In our tests on 74 crystals, 83 quadrupole couplings of various elements lay typically 10% from the measured ones, and within 25% four times in five, though small ones can be far off."}, "notes": ["The gradients are for atoms at rest. Vzz is the tensor's principal value of largest size. A coupling is the size of eQVzz/h, for the isotope's tabulated quadrupole moment Q (Stone, IAEA, INDC(NDS)-0833, 2021). A site's number counts its element's sites in the structure's order.", "The remaining notes are on the crystal's structure and ground state.", "The gap in r²SCAN is typically 20 to 30% too narrow, by our tests."], "caution": "Some of these results are doubtful; see the notes after them.", "values": {"sites": {"Ba": {"Vzz_1e21_V_per_m2": 12.5, "asymmetry": 0.0, "isotope": "137Ba", "quadrupole_coupling_size_MHz": 71.2, "highest_NQR_line_MHz": 35.6}, "Y1": {"Vzz_1e21_V_per_m2": 7.88, "asymmetry": 0.28}, "Y2": {"Vzz_1e21_V_per_m2": -10.8, "asymmetry": 0.57}, "Si": {"Vzz_1e21_V_per_m2": 2.47, "asymmetry": 0.67}, "B": {"Vzz_1e21_V_per_m2": -0.68, "asymmetry": 0.96, "Vzz_axis": "towards a neighbouring O", "isotope": "11B", "quadrupole_coupling_size_MHz": 0.666, "highest_NQR_line_MHz": 0.38}, "O1": {"Vzz_1e21_V_per_m2": 8.71, "asymmetry": 0.27, "isotope": "17O", "quadrupole_coupling_size_MHz": 5.39, "highest_NQR_line_MHz": 1.6}, "O2": {"Vzz_1e21_V_per_m2": 4.38, "asymmetry": 0.73, "isotope": "17O", "quadrupole_coupling_size_MHz": 2.71, "highest_NQR_line_MHz": 0.75}, "O3": {"Vzz_1e21_V_per_m2": 4.44, "asymmetry": 0.6, "isotope": "17O", "quadrupole_coupling_size_MHz": 2.75, "highest_NQR_line_MHz": 0.777}, "O4": {"Vzz_1e21_V_per_m2": 8.07, "asymmetry": 0.69, "isotope": "17O", "quadrupole_coupling_size_MHz": 4.99, "highest_NQR_line_MHz": 1.39}, "O5": {"Vzz_1e21_V_per_m2": 6.28, "asymmetry": 0.26, "isotope": "17O", "quadrupole_coupling_size_MHz": 3.89, "highest_NQR_line_MHz": 1.15}, "O6": {"Vzz_1e21_V_per_m2": 6.0, "asymmetry": 0.72, "isotope": "17O", "quadrupole_coupling_size_MHz": 3.71, "highest_NQR_line_MHz": 1.03}, "F1": {"Vzz_1e21_V_per_m2": -4.32, "asymmetry": 0.0}, "F2": {"Vzz_1e21_V_per_m2": -4.14, "asymmetry": 0.0}}}, "structure": {"cell": {"a": 10.644, "c": 4.687}, "sites": [["Ba", "1a", 0, 0, -0.0074], ["Y", "3d", 0.2151, 0.7849, 0.0511], ["Y", "3d", 0.7842, 0.2158, 0.0038], ["Si", "3d", 0.4927, 0.5073, 0.6022], ["B", "6e", 0.2505, 0.0002, 0.5223], ["O", "3d", 0.1105, 0.8895, 0.4007], ["O", "3d", 0.4262, 0.5738, 0.8221], ["O", "3d", 0.5694, 0.4306, 0.7713], ["O", "3d", 0.856, 0.144, 0.4076], ["O", "6e", 0.002, 0.263, 0.8243], ["O", "6e", 0.0261, 0.3922, 0.3806], ["F", "1b", "1/3", "2/3", 0.2585], ["F", "1c", "2/3", "1/3", 0.2064]], "relaxed_in": "r²SCAN", "starting_structure": "a calculated one from the Materials Project"}, "ground_state": {"method": "r²SCAN", "program": "dft", "energy_above_hull_meV_per_atom": 0, "magnetic_order": "none"}, "notes_on_the_results": {"notes": ["By Löwdin's projections, B's p orbital along the axis of Vzz holds 0.62 electrons, and the two across it 0.59 each on average. These counts move charge from anions to cations, so they compare only between sites with like neighbours, and to about 0.03 electron. In our tests an imbalance of under 0.2 electron followed the gradient poorly.", "Where the asymmetry is near 1, Vzz's sign and axis say little."]}, "run_times": {"this_property": ["r²SCAN single point with electric field gradients (42 atoms, 96 k-points): 16 s on 16 vCPUs (AMD EPYC).", "r²SCAN single point (42 atoms, 96 k-points): 26 s on 16 vCPUs (AMD EPYC).", "Together these used 11 vCPU-minutes."]}}